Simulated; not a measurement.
{"formula": "Co8FeS8", "space_group": "Fm-3m", "property": "magnetic ground state among collinear orders", "method": {"name": "r²SCAN", "program": "dft", "known_error": "On metals of V to Ni other than oxides and halides in our tests, it told rightly whether a magnet has a net moment or is an antiferromagnet in 82 of 96, made strong magnets' net moments 14% too large on average, and gave moments to 13 of 22 that have no magnetic order. Its competing phases and elements may have used one too. Put on one zero, their energies agreed within 0.13 meV per atom in nine of ten, but about one magnetic run in fifty ended in another state."}, "notes": ["The moments are spins alone, and a site's is that within a sphere whose radius is about 0.4 of its atom's shortest bond.", "Moments that are too large can reverse the polarisation's sign, as they do in iron.", "In our tests r²SCAN made most magnetic metals' net moments too large, a few by over half. A weak moment can be several times too large, and even a large one may not be real."], "caution": "Some of these results are doubtful; see the notes after them.", "values": {"magnetic_order": "ferrimagnetic", "kind_of_order_is_decided_in_this_method": false, "net_moment_μB_per_formula_unit": 0.96, "magnetisation_T": 0.049, "site_moments_μB": {"Co": 0.14, "Fe": -0.17}, "spin_polarisation_at_fermi_level_percent": -30, "list_of_orders": [{"order": "the ground state's order (spins opposed in none of the Co–Co pairs at 2.44 Å and all of the Co–Fe pairs at 4.02 Å)", "energy_meV_per_magnetic_atom": 0}, {"order": "spins opposed in 2/3 of the Co–Co pairs at 2.44 Å (0.3 μB on Co and no moment on Fe)", "energy_meV_per_magnetic_atom": 2.1}, {"order": "spins opposed in all of the Co–Co pairs at 2.44 Å (0.3 μB on Co and no moment on Fe)", "energy_meV_per_magnetic_atom": 2.3}]}, "structure": {"cell": {"a": 9.692}, "sites": [["Co", "32f", 0.3743, 0.3743, 0.3743], ["Fe", "4a", 0, 0, 0], ["S", "8c", 0.25, 0.25, 0.25], ["S", "24e", 0.2356, 0, 0]], "relaxed_in": "r²SCAN", "starting_structure": "a calculated one from the Materials Project"}, "ground_state": {"method": "r²SCAN", "program": "dft", "energy_above_hull_meV_per_atom": 76}, "notes_on_the_results": {"notes": ["By their coarse meshes of k-points, the list's energies can be several meV off.", "The polarisation is averaged over about 0.1 eV, and is negative since it favours the minority spin.", "The magnetic order is undecided, since the lowest states are too close to rank with confidence. One of them has a net moment of 0.3 μB per formula unit, and the values are for another. Spins are parallel out to 3.45 Å, and opposed in all of the Co–Fe pairs at 4.02 Å and in none of the Co–Co pairs at 4.19 Å. DFT often gives a metal weak moments that the real one lacks, so this one's may not be real.", "This is the lowest state found from 32 collinear starts. The list's distances and energies, per Co or Fe atom, are from rougher runs with fewer k-points, on the structure relaxed from parallel spins. The list leaves out the state without moments, which lies at +3.1."]}}